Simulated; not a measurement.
{"material": "amorphous Ta₀.₈Si₀.₂O₂.₄ on Si", "family": "amorphous insulators on silicon, germanium and other cubic channels", "design": {"channel": "Si", "host": "Ta", "guest": "Si", "share": 0.2, "nitrogen": 0}, "what": "one periodic stack of amorphous Ta₀.₈Si₀.₂O₂.₄ and Si(001), with two interfaces", "formula": "Ta28O100Si95", "method": "A stack is periodic, with two abrupt interfaces on Si(001), and has no native oxide, interlayer, hydrogen or fixed charge. The insulator has just enough extra anions to take the electrons of the faces' cut bonds. The insulator was melted and quenched between the faces by the learned potential PET-MAD, with every mass set to 25 u, under restraints that keep the channel whole, its back bonds free of anions, the anions apart and the film unpolarised. Then r²SCAN relaxed it for up to about eight steps at one k-point, with the channel's inner planes held, and lined up the two sides by the potentials at their atoms. The insulator's edges are medians over 6 cells of the glass alone, which PET-MAD quenched and r²SCAN relaxed. They are from PBE0 with 1/ε∞ of exact exchange, in one snapshot of PET-MAD's zero-point and 300 K vibrations. The channel's edges are HSE06's at r²SCAN's lattice, with the valence edge raised as spin–orbit coupling raises r²SCAN's. The code is our DFT code, but for the channel's lattice and spin–orbit shift and the glass's ε∞, which are VASP's.", "check_against_measurements": {"summary": "This method failed its check, against internal photoemission from one group on 12 channels and photoemission from seven groups on silicon. Between channels, a change in the insulator's conduction edge over the channel's valence edge was 0.68 eV off (root mean square), where 0.5 was allowed and predicting no change gives 0.70. A change of insulator was 0.69 eV off for electrons, against 0.64, and 0.87 for holes, against 0.92. Without silica, both were about twice as far off as predicting no change. Against internal photoemission, the conduction edges of insulators other than silica lay 0.5 eV too low on silicon, on average, and 0.5 eV too high on germanium. Barriers for holes were 0.7 eV too high on average, and Al₂O₃'s and HfO₂'s on silicon 0.9 to 2.3 eV too high. Nine of the alloy channels weren't compared, SiGe among them. The channel's gap, which the barrier for electrons subtracts, is unchecked, as are the density, the permittivity and the bonds.", "properties": {}}, "caveats": ["The potential feels no long-range field, and it sets where the ions near the interface end up, and so the interface's dipole. Melting eight pairs again in r²SCAN moved their mean barriers by up to 0.7 eV, and the standard errors leave that out.", "A stack has a gap if r²SCAN gives it over 0.3 eV at its one k-point. The others are averaged in, and the mean is unsound if they are the majority.", "By our own rule, a cell is partly crystallised if its cations' strongest Bragg peak is over half a perfect crystal's. Glassy ones have 0.15 to 0.4 of it, and some lie between.", "The hybrid's gaps of these glasses can miss those of real films by about 2 eV either way. Silica's is 9.9 eV against a measured 8.9 (Afanas'ev and Stesmans, 2000)."], "against_photoemission": "This very pair wasn't compared. In the check's Ta₂O₅ on Si, the barrier for holes is 0.53 eV above one group's measured value. This design may miss by another amount.", "this_stack": {"electron_barrier_ev": 0.566, "hole_barrier_ev": 4.37, "r2scan_gap_at_one_k_point_ev": 0.586}, "mean_of_all_stacks": {"electron_barrier_ev": 0.762, "hole_barrier_ev": 4.175, "percent_with_a_gap": 100.0}, "partly_crystallised": false, "strongest_bragg_peak_of_the_cations": 0.232, "mean_atom_of_the_channel_faces": {"bonds_to_insulator_anions": 2.062, "bonds_to_insulator_cations": 0.0, "bonds_along_the_face": 0.0, "share_with_under_four_bonds": 0.0}, "largest_force_left_ev_angstrom": 0.101, "quench_ps": 13.8, "structure_from_learned_potential": {"lattice_angstrom": [[10.88, 0.0, 0.0], [0.0, 10.88, 0.0], [0.0, 0.0, 34.137]], "sites_fractional": [["Si", 0.0009, 0.0033, 0.392], ["Si", 0.2014, 0.2121, 0.402], ["Si", 0.0174, 0.524, 0.3947], ["Si", 0.2243, 0.7316, 0.3991], ["Si", 0.5487, 0.0241, 0.4216], ["Si", 0.7259, 0.2432, 0.3942], ["Si", 0.5127, 0.4893, 0.3931], ["Si", 0.8035, 0.7899, 0.4023], ["Si", 0.1192, 0.3665, 0.3595], ["Si", 0.3739, 0.1141, 0.3667], ["Si", 0.1296, 0.8744, 0.3566], ["Si", 0.3762, 0.6259, 0.3613], ["Si", 0.6163, 0.3635, 0.3504], ["Si", 0.8708, 0.1307, 0.357], ["Si", 0.6288, 0.8825, 0.3664], ["Si", 0.8761, 0.6348, 0.3565], ["Si", 0.9973, 0.2509, 0.3175], ["Si", 0.2567, 0.0028, 0.32], ["Si", 0.0027, 0.7519, 0.3169], ["Si", 0.2505, 0.4976, 0.3206], ["Si", 0.4834, 0.2359, 0.3183], ["Si", 0.7454, 0.9982, 0.32], ["Si", 0.505, 0.7541, 0.3225], ["Si", 0.7499, 0.5012, 0.3182], ["Si", 0.125, 0.125, 0.2789], ["Si", 0.375, 0.375, 0.2789], ["Si", 0.125, 0.625, 0.2789], ["Si", 0.375, 0.875, 0.2789], ["Si", 0.625, 0.125, 0.2789], ["Si", 0.875, 0.375, 0.2789], ["Si", 0.625, 0.625, 0.2789], ["Si", 0.875, 0.875, 0.2789], ["Si", 0.0, 0.0, 0.239], ["Si", 0.25, 0.25, 0.239], ["Si", 0.0, 0.5, 0.239], ["Si", 0.25, 0.75, 0.239], ["Si", 0.5, 0.0, 0.239], ["Si", 0.75, 0.25, 0.239], ["Si", 0.5, 0.5, 0.239], ["Si", 0.75, 0.75, 0.239], ["Si", 0.125, 0.375, 0.1992], ["Si", 0.375, 0.125, 0.1992], ["Si", 0.125, 0.875, 0.1992], ["Si", 0.375, 0.625, 0.1992], ["Si", 0.625, 0.375, 0.1992], ["Si", 0.875, 0.125, 0.1992], ["Si", 0.625, 0.875, 0.1992], ["Si", 0.875, 0.625, 0.1992], ["Si", 0.0, 0.25, 0.1594], ["Si", 0.25, 0.0, 0.1594], ["Si", 0.0, 0.75, 0.1594], ["Si", 0.25, 0.5, 0.1594], ["Si", 0.5, 0.25, 0.1594], ["Si", 0.75, 0.0, 0.1594], ["Si", 0.5, 0.75, 0.1594], ["Si", 0.75, 0.5, 0.1594], ["Si", 0.125, 0.125, 0.1195], ["Si", 0.375, 0.375, 0.1195], ["Si", 0.125, 0.625, 0.1195], ["Si", 0.375, 0.875, 0.1195], ["Si", 0.625, 0.125, 0.1195], ["Si", 0.875, 0.375, 0.1195], ["Si", 0.625, 0.625, 0.1195], ["Si", 0.875, 0.875, 0.1195], ["Si", 0.9984, 0.0003, 0.0797], ["Si", 0.2509, 0.2514, 0.0784], ["Si", 0.9999, 0.5014, 0.0796], ["Si", 0.2503, 0.751, 0.0812], ["Si", 0.5015, 0.9984, 0.0785], ["Si", 0.7471, 0.2521, 0.0816], ["Si", 0.4987, 0.5022, 0.0789], ["Si", 0.748, 0.7521, 0.0773], ["Si", 0.1274, 0.3801, 0.0389], ["Si", 0.3795, 0.1284, 0.0387], ["Si", 0.125, 0.8727, 0.0418], ["Si", 0.3759, 0.6334, 0.0403], ["Si", 0.628, 0.3774, 0.0409], ["Si", 0.8663, 0.1243, 0.0424], ["Si", 0.6219, 0.8738, 0.0351], ["Si", 0.8774, 0.6271, 0.0386], ["Si", 0.9711, 0.2712, 0.0064], ["Si", 0.2684, 0.9785, 0.004], ["Si", 0.0234, 0.7335, 0.9997], ["Si", 0.2327, 0.5328, 0.0014], ["Si", 0.5289, 0.235, 0.0004], ["Si", 0.7299, 0.0241, 0.998], ["Si", 0.4706, 0.7695, 0.9941], ["Si", 0.7713, 0.4795, 0.0006], ["O", 0.5728, 0.7828, 0.8352], ["O", 0.1977, 0.0287, 0.9658], ["O", 0.4193, 0.0891, 0.7115], ["O", 0.8966, 0.9762, 0.7262], ["O", 0.9344, 0.63, 0.6042], ["O", 0.5172, 0.9426, 0.5266], ["O", 0.397, 0.2967, 0.6619], ["Ta", 0.6069, 0.5219, 0.5354], ["Ta", 0.3087, 0.9824, 0.8624], ["O", 0.7654, 0.8138, 0.5122], ["Ta", 0.9986, 0.0122, 0.8471], ["O", 0.0114, 0.1969, 0.9677], ["Si", 0.3116, 0.7011, 0.4806], ["O", 0.79, 0.5902, 0.5544], ["O", 0.8449, 0.3637, 0.5937], ["O", 0.9065, 0.8996, 0.4133], ["Si", 0.3162, 0.4117, 0.6786], ["O", 0.7867, 0.7031, 0.4417], ["O", 0.4931, 0.7174, 0.95], ["O", 0.9748, 0.3935, 0.8204], ["Ta", 0.0065, 0.4215, 0.6932], ["Si", 0.0277, 0.679, 0.6377], ["Ta", 0.7734, 0.5195, 0.4419], ["Ta", 0.9339, 0.9651, 0.6264], ["O", 0.6678, 0.8239, 0.9096], ["O", 0.837, 0.8565, 0.5902], ["O", 0.5851, 0.8708, 0.5988], ["O", 0.2749, 0.5544, 0.4752], ["O", 0.4174, 0.8792, 0.8867], ["O", 0.4098, 0.508, 0.8064], ["O", 0.3863, 0.4396, 0.7206], ["O", 0.4679, 0.4603, 0.5121], ["O", 0.2836, 0.1087, 0.8952], ["O", 0.2491, 0.7761, 0.4445], ["Ta", 0.3225, 0.4863, 0.8528], ["O", 0.4581, 0.73, 0.474], ["Si", 0.9128, 0.7861, 0.7808], ["O", 0.894, 0.8983, 0.8777], ["Ta", 0.3108, 0.7129, 0.6571], ["O", 0.997, 0.456, 0.7455], ["O", 0.6083, 0.2227, 0.5044], ["O", 0.1255, 0.621, 0.4047], ["O", 0.1945, 0.8283, 0.6781], ["Si", 0.2318, 0.2016, 0.8086], ["O", 0.4544, 0.4085, 0.4301], ["Ta", 0.8195, 0.2669, 0.6382], ["Ta", 0.9293, 0.3141, 0.8663], ["O", 0.4314, 0.9021, 0.773], ["Ta", 0.7824, 0.5262, 0.6097], ["O", 0.047, 0.0527, 0.8994], ["O", 0.4648, 0.1267, 0.5672], ["O", 0.8751, 0.3755, 0.991], ["O", 0.8149, 0.4193, 0.892], ["Ta", 0.062, 0.5321, 0.7977], ["O", 0.3808, 0.3918, 0.8965], ["Si", 0.3605, 0.3683, 0.9425], ["O", 0.7179, 0.4937, 0.4922], ["O", 0.8726, 0.1237, 0.6129], ["O", 0.4786, 0.7506, 0.6579], ["O", 0.4514, 0.0684, 0.4562], ["O", 0.0479, 0.5781, 0.6714], ["O", 0.9486, 0.9119, 0.8035], ["O", 0.3848, 0.6319, 0.8759], ["O", 0.965, 0.7973, 0.9616], ["Ta", 0.5938, 0.8117, 0.7833], ["O", 0.9346, 0.2626, 0.6815], ["Ta", 0.8352, 0.8327, 0.923], ["O", 0.5239, 0.6683, 0.7602], ["O", 0.0982, 0.1034, 0.4141], ["O", 0.2687, 0.7403, 0.5244], ["Ta", 0.376, 0.5771, 0.7536], ["O", 0.8478, 0.6578, 0.9108], ["Ta", 0.8699, 0.7487, 0.5506], ["O", 0.1579, 0.6987, 0.6144], ["O", 0.9686, 0.8012, 0.6581], ["O", 0.3283, 0.6812, 0.7126], ["Ta", 0.64, 0.8132, 0.6485], ["Ta", 0.0593, 0.897, 0.7067], ["O", 0.7187, 0.5198, 0.958], ["O", 0.6453, 0.1374, 0.4161], ["O", 0.5725, 0.685, 0.5366], ["O", 0.9485, 0.501, 0.437], ["O", 0.6536, 0.1335, 0.7029], ["O", 0.4689, 0.0397, 0.6368], ["Ta", 0.3338, 0.0332, 0.7547], ["Ta", 0.4745, 0.1379, 0.5089], ["O", 0.2567, 0.1972, 0.762], ["O", 0.6274, 0.583, 0.8903], ["O", 0.4844, 0.3118, 0.9619], ["O", 0.7669, 0.7644, 0.7763], ["O", 0.7914, 0.9669, 0.9591], ["O", 0.0347, 0.7658, 0.5396], ["Ta", 0.1913, 0.8271, 0.5677], ["O", 0.1827, 0.9637, 0.7415], ["O", 0.9977, 0.7708, 0.7413], ["O", 0.2846, 0.9659, 0.5533], ["O", 0.3164, 0.4946, 0.9636], ["O", 0.1278, 0.6312, 0.9869], ["O", 0.7149, 0.6638, 0.6397], ["O", 0.9617, 0.6651, 0.8062], ["O", 0.2512, 0.2748, 0.9521], ["O", 0.6206, 0.9198, 0.4516], ["Ta", 0.7282, 0.9855, 0.7195], ["O", 0.6294, 0.1316, 0.9862], ["O", 0.204, 0.5761, 0.7695], ["O", 0.1724, 0.3717, 0.6863], ["O", 0.1046, 0.1383, 0.8221], ["O", 0.3696, 0.8791, 0.9888], ["O", 0.8403, 0.4546, 0.6603], ["O", 0.3478, 0.2577, 0.5061], ["O", 0.0635, 0.2991, 0.8968], ["Si", 0.7533, 0.5437, 0.9121], ["O", 0.2336, 0.3003, 0.4402], ["Ta", 0.4425, 0.965, 0.5835], ["Ta", 0.5124, 0.1674, 0.6687], ["Ta", 0.5924, 0.8222, 0.4958], ["O", 0.6223, 0.4777, 0.5896], ["O", 0.1603, 0.9114, 0.8502], ["O", 0.3402, 0.0834, 0.8153], ["Ta", 0.3458, 0.3954, 0.4716], ["O", 0.6625, 0.9778, 0.7702], ["O", 0.6482, 0.2522, 0.6407], ["O", 0.765, 0.3508, 0.4252], ["O", 0.3314, 0.8293, 0.6073], ["O", 0.8809, 0.1553, 0.8525], ["O", 0.0322, 0.0236, 0.668], ["O", 0.0704, 0.9331, 0.5932], ["O", 0.3171, 0.5346, 0.6516], ["O", 0.2614, 0.3255, 0.8302], ["Ta", 0.1381, 0.1548, 0.9327], ["O", 0.7645, 0.9458, 0.6572], ["Ta", 0.5255, 0.7292, 0.8938], ["O", 0.633, 0.844, 0.7062], ["O", 0.6277, 0.5614, 0.4134], ["O", 0.1581, 0.5418, 0.8446]]}, "structure_after_r2scan": {"lattice_angstrom": [[10.88, 0.0, 0.0], [0.0, 10.88, 0.0], [0.0, 0.0, 34.137]], "sites_fractional": [["Si", 0.0015, 0.0031, 0.3925], ["Si", 0.2015, 0.2143, 0.4019], ["Si", 0.0195, 0.5307, 0.3947], ["Si", 0.2298, 0.7319, 0.3985], ["Si", 0.5406, 0.0293, 0.4146], ["Si", 0.7255, 0.2448, 0.3915], ["Si", 0.5155, 0.4871, 0.3909], ["Si", 0.7965, 0.795, 0.4024], ["Si", 0.1167, 0.3686, 0.3607], ["Si", 0.3739, 0.1163, 0.3678], ["Si", 0.1317, 0.8756, 0.3572], ["Si", 0.3773, 0.6245, 0.3609], ["Si", 0.618, 0.3646, 0.3477], ["Si", 0.8726, 0.1304, 0.357], ["Si", 0.6287, 0.8838, 0.3655], ["Si", 0.8745, 0.6374, 0.3579], ["Si", 0.998, 0.2518, 0.3176], ["Si", 0.2574, 0.0041, 0.3199], ["Si", 0.0036, 0.7536, 0.3175], ["Si", 0.2496, 0.4966, 0.3206], ["Si", 0.4823, 0.2348, 0.3177], ["Si", 0.7466, 0.9995, 0.3196], ["Si", 0.5057, 0.7537, 0.3218], ["Si", 0.7522, 0.504, 0.3176], ["Si", 0.125, 0.125, 0.2789], ["Si", 0.375, 0.375, 0.2789], ["Si", 0.125, 0.625, 0.2789], ["Si", 0.375, 0.875, 0.2789], ["Si", 0.625, 0.125, 0.2789], ["Si", 0.875, 0.375, 0.2789], ["Si", 0.625, 0.625, 0.2789], ["Si", 0.875, 0.875, 0.2789], ["Si", 0.0, 0.0, 0.239], ["Si", 0.25, 0.25, 0.239], ["Si", 0.0, 0.5, 0.239], ["Si", 0.25, 0.75, 0.239], ["Si", 0.5, 0.0, 0.239], ["Si", 0.75, 0.25, 0.239], ["Si", 0.5, 0.5, 0.239], ["Si", 0.75, 0.75, 0.239], ["Si", 0.125, 0.375, 0.1992], ["Si", 0.375, 0.125, 0.1992], ["Si", 0.125, 0.875, 0.1992], ["Si", 0.375, 0.625, 0.1992], ["Si", 0.625, 0.375, 0.1992], ["Si", 0.875, 0.125, 0.1992], ["Si", 0.625, 0.875, 0.1992], ["Si", 0.875, 0.625, 0.1992], ["Si", 0.0, 0.25, 0.1594], ["Si", 0.25, 0.0, 0.1594], ["Si", 0.0, 0.75, 0.1594], ["Si", 0.25, 0.5, 0.1594], ["Si", 0.5, 0.25, 0.1594], ["Si", 0.75, 0.0, 0.1594], ["Si", 0.5, 0.75, 0.1594], ["Si", 0.75, 0.5, 0.1594], ["Si", 0.125, 0.125, 0.1195], ["Si", 0.375, 0.375, 0.1195], ["Si", 0.125, 0.625, 0.1195], ["Si", 0.375, 0.875, 0.1195], ["Si", 0.625, 0.125, 0.1195], ["Si", 0.875, 0.375, 0.1195], ["Si", 0.625, 0.625, 0.1195], ["Si", 0.875, 0.875, 0.1195], ["Si", 0.0003, 0.998, 0.0798], ["Si", 0.253, 0.2493, 0.0785], ["Si", 0.0013, 0.4996, 0.0792], ["Si", 0.2525, 0.7487, 0.0812], ["Si", 0.5029, 0.9963, 0.0785], ["Si", 0.7499, 0.2487, 0.0813], ["Si", 0.5011, 0.4995, 0.079], ["Si", 0.75, 0.7497, 0.0773], ["Si", 0.1297, 0.3765, 0.0386], ["Si", 0.3811, 0.1253, 0.0384], ["Si", 0.1263, 0.8696, 0.0417], ["Si", 0.3779, 0.6291, 0.04], ["Si", 0.6289, 0.373, 0.0406], ["Si", 0.869, 0.1197, 0.0417], ["Si", 0.6238, 0.8705, 0.0349], ["Si", 0.8779, 0.6246, 0.0376], ["Si", 0.9737, 0.2676, 0.0063], ["Si", 0.2713, 0.9736, 0.0045], ["Si", 0.0287, 0.7284, 0.9998], ["Si", 0.2355, 0.5283, 0.0012], ["Si", 0.5328, 0.2286, 0.0003], ["Si", 0.732, 0.0193, 0.9979], ["Si", 0.4714, 0.7668, 0.9949], ["Si", 0.7731, 0.4729, 0.0008], ["O", 0.5919, 0.781, 0.8343], ["O", 0.1989, 0.0244, 0.9661], ["O", 0.4372, 0.089, 0.7089], ["O", 0.9268, 0.9727, 0.7249], ["O", 0.9624, 0.6299, 0.601], ["O", 0.5476, 0.9327, 0.5219], ["O", 0.4279, 0.2921, 0.6575], ["Ta", 0.6197, 0.5274, 0.5345], ["Ta", 0.3156, 0.975, 0.8616], ["O", 0.7957, 0.8222, 0.5117], ["Ta", 0.0046, 0.0047, 0.847], ["O", 0.0132, 0.1957, 0.9665], ["Si", 0.3379, 0.7003, 0.4771], ["O", 0.8102, 0.5955, 0.5526], ["O", 0.86, 0.3652, 0.5898], ["O", 0.9047, 0.8996, 0.4139], ["Si", 0.3503, 0.408, 0.675], ["O", 0.7563, 0.7202, 0.4446], ["O", 0.4963, 0.7131, 0.9501], ["O", 0.9879, 0.3897, 0.8191], ["Ta", 0.0395, 0.4175, 0.6904], ["Si", 0.0576, 0.6757, 0.6345], ["Ta", 0.7732, 0.5156, 0.4397], ["Ta", 0.9671, 0.9669, 0.6246], ["O", 0.6757, 0.8177, 0.9094], ["O", 0.8707, 0.8598, 0.5886], ["O", 0.6224, 0.8628, 0.5964], ["O", 0.2991, 0.5546, 0.472], ["O", 0.4268, 0.8713, 0.8848], ["O", 0.4316, 0.4879, 0.8039], ["O", 0.417, 0.4325, 0.7177], ["O", 0.4811, 0.46, 0.513], ["O", 0.2858, 0.0993, 0.8944], ["O", 0.2665, 0.7776, 0.4431], ["Ta", 0.3413, 0.4777, 0.8508], ["O", 0.4835, 0.728, 0.4681], ["Si", 0.9326, 0.7759, 0.7793], ["O", 0.9003, 0.8888, 0.8763], ["Ta", 0.342, 0.7097, 0.6549], ["O", 0.0268, 0.4483, 0.7429], ["O", 0.6287, 0.2066, 0.4964], ["O", 0.1276, 0.6257, 0.4065], ["O", 0.2264, 0.8241, 0.6758], ["Si", 0.2411, 0.1916, 0.8074], ["O", 0.4691, 0.4014, 0.4291], ["Ta", 0.8497, 0.268, 0.6349], ["Ta", 0.934, 0.31, 0.8646], ["O", 0.4606, 0.9073, 0.7713], ["Ta", 0.8063, 0.5295, 0.6067], ["O", 0.0496, 0.0459, 0.8991], ["O", 0.498, 0.1179, 0.564], ["O", 0.8784, 0.3716, 0.9902], ["O", 0.8199, 0.4154, 0.8907], ["Ta", 0.0835, 0.5216, 0.7964], ["O", 0.3895, 0.3872, 0.896], ["Si", 0.3651, 0.3635, 0.9422], ["O", 0.7261, 0.4935, 0.4909], ["O", 0.9126, 0.1263, 0.61], ["O", 0.5071, 0.7567, 0.6576], ["O", 0.4511, 0.0582, 0.4535], ["O", 0.0787, 0.5746, 0.6682], ["O", 0.9643, 0.9015, 0.8024], ["O", 0.4003, 0.6262, 0.871], ["O", 0.9758, 0.7952, 0.9607], ["Ta", 0.6156, 0.8088, 0.7832], ["O", 0.9662, 0.2611, 0.6783], ["Ta", 0.8451, 0.8277, 0.9234], ["O", 0.539, 0.6666, 0.7607], ["O", 0.0983, 0.105, 0.4144], ["O", 0.2988, 0.7387, 0.5216], ["Ta", 0.3983, 0.5662, 0.7525], ["O", 0.8522, 0.6513, 0.9129], ["Ta", 0.8982, 0.7519, 0.5486], ["O", 0.1884, 0.6961, 0.6117], ["O", 0.0007, 0.7977, 0.6558], ["O", 0.3523, 0.667, 0.7097], ["Ta", 0.6709, 0.8145, 0.6471], ["Ta", 0.0855, 0.888, 0.7051], ["O", 0.7182, 0.5083, 0.9577], ["O", 0.6364, 0.1458, 0.4122], ["O", 0.5927, 0.6899, 0.5319], ["O", 0.9473, 0.5147, 0.4374], ["O", 0.6751, 0.1266, 0.7031], ["O", 0.5104, 0.0323, 0.6338], ["Ta", 0.3549, 0.0318, 0.7527], ["Ta", 0.4949, 0.1259, 0.5044], ["O", 0.2691, 0.1891, 0.7607], ["O", 0.6332, 0.5778, 0.8902], ["O", 0.4868, 0.3043, 0.9615], ["O", 0.7869, 0.7531, 0.7746], ["O", 0.795, 0.9602, 0.9589], ["O", 0.0636, 0.7699, 0.5381], ["Ta", 0.2237, 0.8252, 0.5651], ["O", 0.2093, 0.9508, 0.7401], ["O", 0.0169, 0.7646, 0.7394], ["O", 0.3148, 0.9641, 0.5507], ["O", 0.3189, 0.4888, 0.9631], ["O", 0.1312, 0.6259, 0.9857], ["O", 0.7467, 0.6646, 0.6398], ["O", 0.9838, 0.6551, 0.8039], ["O", 0.2541, 0.2698, 0.9495], ["O", 0.6326, 0.9331, 0.4477], ["Ta", 0.7568, 0.9826, 0.7199], ["O", 0.6321, 0.1259, 0.9846], ["O", 0.2278, 0.5688, 0.7683], ["O", 0.2057, 0.37, 0.6824], ["O", 0.1139, 0.1272, 0.8201], ["O", 0.3707, 0.8754, 0.987], ["O", 0.8742, 0.4513, 0.6561], ["O", 0.3722, 0.2515, 0.5043], ["O", 0.0667, 0.291, 0.8947], ["Si", 0.7578, 0.5364, 0.9126], ["O", 0.2414, 0.2998, 0.4406], ["Ta", 0.4819, 0.9539, 0.5762], ["Ta", 0.54, 0.1594, 0.6666], ["Ta", 0.6316, 0.8125, 0.4847], ["O", 0.6427, 0.4892, 0.5896], ["O", 0.1664, 0.9047, 0.851], ["O", 0.3496, 0.0754, 0.8144], ["Ta", 0.3605, 0.3904, 0.4704], ["O", 0.6953, 0.9728, 0.7709], ["O", 0.6817, 0.2457, 0.6407], ["O", 0.7688, 0.3507, 0.4237], ["O", 0.3686, 0.8198, 0.6023], ["O", 0.8894, 0.1497, 0.8501], ["O", 0.0619, 0.0194, 0.668], ["O", 0.1043, 0.9334, 0.5926], ["O", 0.3543, 0.5308, 0.6477], ["O", 0.2703, 0.3174, 0.828], ["Ta", 0.1406, 0.1486, 0.933], ["O", 0.7973, 0.9448, 0.656], ["Ta", 0.5346, 0.7257, 0.8953], ["O", 0.664, 0.8428, 0.7057], ["O", 0.633, 0.561, 0.4096], ["O", 0.1771, 0.5353, 0.8433]]}, "definitions": "The barrier for holes is the channel's valence edge less the insulator's, and that for electrons is the insulator's conduction edge less the channel's. By our own rule, the glass's valence edge passes over one filled level for every 20 anions, which in oxides usually puts it 0.2 to 0.7 eV under the highest, and with nitrogen can put it further. Its conduction edge passes over up to as many empty levels that are spread over fewer than ten atoms.", "run_times": ["r²SCAN and HSE06 on the channel's crystal in our DFT code (8 atoms): 26 s on 16 vCPUs (Intel Xeon).", "melt, quench and vibrations of the glass with PET-MAD, 6 runs (102 atoms): 1,055 to 2,287 s each on 4 vCPUs (AMD EPYC, Intel Xeon).", "r²SCAN relaxation of the glass in our DFT code, 6 runs (102 atoms): 179 to 364 s each on 16 vCPUs (AMD EPYC, Intel Xeon).", "levels of the glass in our DFT code, once with HSE06 and twice with dielectric-dependent PBE0, 6 runs (102 atoms): 189 to 661 s each on 16 vCPUs (AMD EPYC, Intel Xeon).", "melt and quench of the insulator on the channel with PET-MAD, 10 runs (223 atoms): 658 to 1,407 s each on 16 vCPUs (AMD EPYC, Intel Xeon).", "r²SCAN relaxation of the stack in our DFT code, 10 runs (223 atoms): 102 to 227 s each on 16 vCPUs (AMD EPYC)."]}